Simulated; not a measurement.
{"formula": "Cs2PoBr6", "space_group": "Fm-3m", "property": "infrared spectrum", "method": {"name": "r²SCAN+rVV10, from the harmonic vibrations at Γ and the Born charges, with the response to a field in r²SCAN", "program": "dft", "known_error": "In our tests of r²SCAN on 200 measured infrared and Raman lines of 41 crystals, half of the frequencies were within 1.6% and nine in ten within 7%, soft ones worst, but no intensity was compared with a measurement."}, "notes": ["By symmetry, the optical modes are A1g + Eg + 2T2g, seen in Raman spectra alone; 3T1u, seen in infrared spectra alone; and T1g + T2u, seen in neither.", "Only a few kinds of bond are examined in naming a mode's motion, so it may also stretch others.", "The lines are at their harmonic, transverse frequencies. Stability away from Γ wasn't calculated. Intensities are areas, averaged over directions and for a mole of the formula as it's written. A relative one has the largest as 100, and is null where symmetry forbids the line. Only the main shares of the kinetic energy are given.", "The values leave out spin–orbit coupling.", "The remaining notes are on the crystal's structure and ground state.", "Nearly all the compounds of Po from which the hull is built are copies of like elements' compounds, so a missing competing phase is likelier than usual.", "Without spin–orbit coupling, the gap in r²SCAN+rVV10 of a compound of Pb, Bi or Po can be far wider than the real one, as it is in PbTe and Bi₂Te₃.", "With spin–orbit coupling a gap in r²SCAN+rVV10 is usually too narrow, so it needn't be nearer the real one than the gap without."], "values": {"infrared_active_lines": 3, "strongest_line_cm-1": 176, "its_intensity_km_per_mol": 652, "total_intensity_km_per_mol": 773, "highest_polar_longitudinal_frequency_cm-1": 200, "lines": [{"frequency_cm-1": 29, "symmetry": "T1g", "relative_intensity": null, "raman_active": false, "kinetic_energy": "Br 100%", "motion": "turns PoBr₆ groups"}, {"frequency_cm-1": 44, "symmetry": "T2g", "relative_intensity": null, "raman_active": true, "kinetic_energy": "Cs 95%"}, {"frequency_cm-1": 50, "symmetry": "T1u", "relative_intensity": 13, "raman_active": false, "kinetic_energy": "Cs 69%, Br 16%, Po 15%"}, {"frequency_cm-1": 62, "symmetry": "T2u", "relative_intensity": null, "raman_active": false, "kinetic_energy": "Br 100%", "motion": "bends PoBr₆ groups"}, {"frequency_cm-1": 83, "symmetry": "T1u", "relative_intensity": 6, "raman_active": false, "kinetic_energy": "Br 79%, Po 17%", "motion": "bends PoBr₆ groups"}, {"frequency_cm-1": 88, "symmetry": "T2g", "relative_intensity": null, "raman_active": true, "kinetic_energy": "Br 95%", "motion": "bends PoBr₆ groups"}, {"frequency_cm-1": 154, "symmetry": "Eg", "relative_intensity": null, "raman_active": true, "kinetic_energy": "Br 100%", "motion": "stretches Po–Br antisymmetrically"}, {"frequency_cm-1": 176, "symmetry": "T1u", "relative_intensity": 100, "raman_active": false, "kinetic_energy": "Br 54%, Po 46%", "motion": "stretches Po–Br antisymmetrically"}, {"frequency_cm-1": 180, "symmetry": "A1g", "relative_intensity": null, "raman_active": true, "kinetic_energy": "Br 100%", "motion": "stretches Po–Br symmetrically"}]}, "structure": {"cell": {"a": 10.953}, "sites": [["Cs", "8c", 0.25, 0.25, 0.25], ["Po", "4a", 0, 0, 0], ["Br", "24e", 0.2526, 0, 0]], "relaxed_in": "r²SCAN+rVV10", "starting_structure": "a calculated one from the Materials Cloud three-dimensional crystals database, as copied in the data set Massive Atomic Diversity"}, "ground_state": {"method": "r²SCAN+rVV10", "program": "dft", "energy_above_hull_meV_per_atom": 0, "magnetic_order": "none"}, "notes_on_the_results": {"notes": ["The Born charges, as means over directions and each element's atoms, are 1.31 for Cs, 4.34 for Po and −1.16 for Br. A line's dipole needn't follow from the mean Born charges, since their principal values run from −2.28 to −0.60 for Br. A flat surface's strongest phonon polariton, at which the permittivity is −1, lies at 195 cm⁻¹."]}, "run_times": {"this_property": ["r²SCAN+rVV10 finite-difference Γ-point phonons with their ground state (9 atoms, 3×3×3 k-mesh): 75 s on 16 vCPUs (AMD EPYC).", "r²SCAN DFPT permittivity and Born charges with their ground state (9 atoms, 3×3×3 k-mesh, 4×4×4 k-mesh for the field's response in a reduced basis, 8×8×8 k-mesh for the sum of the electric susceptibility): 4.0 min on 4 vCPUs (Intel Xeon).", "Together these used 36 vCPU-minutes."]}}